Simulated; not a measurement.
{"formula": "Bi2Te3", "space_group": "C2/m", "property": "point defect", "of": {"defect": "Sn on Bi's site", "site": ["Bi", "4i", 0.2319, 0, 0.6937]}, "method": {"name": "HSE06 supercell at one k-point, with the atoms held where r²SCAN+rVV10 left them after a search in PBEsol, and corrected for its size", "program": "VASP 6.6.1, with our DFT code for the band gap and the permittivities, and pydefect 0.10.1 for the correction", "known_error": "Twenty donors' levels were 0.13 eV from measured ones on average, but the eight deeper than 0.1 eV were 0.3 off and the worst 1.2."}, "notes": ["Charges from +1 to −1 were calculated, in a supercell of 50 atoms whose images lie 10.2 Å apart. There, at one mean-value k-point, away from Γ, VASP relaxed eight defect structures with PBEsol, and then, with r²SCAN+rVV10, the best at each charge that the defect held. A relaxation stops, often at its first step in the second functional, once it is predicted to gain under 4 meV more in the first or 8 meV in the second, and that gain is counted. One that runs out of steps may have up to 50 meV left. The size correction (after Kumagai and Oba) uses a static permittivity of 20 to 104 by axis, from our DFT code's perturbation theory with r²SCAN. That functional gives this crystal a direct gap of only 0.52 eV, so the permittivity is a rough one, from a coarse k-mesh that avoids the points of high symmetry. Of two sites it is on the one that is lowest at a charge of −1, by 0.01 eV in PBEsol. Its other charges were started only there, and on another site its levels may differ.", "Only the nearest neighbours are listed, so longer bonds may be left out.", "The remaining notes are on the crystal's structure and ground state.", "Without spin–orbit coupling, the gap in r²SCAN+rVV10 of a compound of Pb, Bi or Po can be far wider than the real one, as it is in PbTe and Bi₂Te₃.", "With spin–orbit coupling a gap in r²SCAN+rVV10 is usually too narrow, so it needn't be nearer the real one than the gap without."], "caution": "Some of these results are doubtful; see the notes after them.", "structure": {"cell": {"a": 15.743, "b": 4.322, "c": 10.221, "beta": 94.42}, "sites": [["Bi", "4i", 0.0225, 0, 0.2891], ["Bi", "4i", 0.2319, 0, 0.6937], ["Te", "4i", 0.1737, 0, 0.1364], ["Te", "4i", 0.3641, 0, 0.5049], ["Te", "4i", 0.4288, 0, 0.1387]], "relaxed_in": "r²SCAN+rVV10", "starting_structure": "a calculated one from the Materials Cloud three-dimensional crystals database, as copied in the data set Massive Atomic Diversity"}, "values": {"host_band_gap_eV": 0.54, "stable_charges": [1, -1], "transition_levels": [{"charges": "+1/-1", "above_valence_band_eV": 0.32, "below_conduction_band_eV": 0.22}]}, "ground_state": {"method": "r²SCAN+rVV10", "program": "our DFT code", "energy_above_hull_meV_per_atom": 66, "magnetic_order": "none"}, "notes_on_the_results": {"notes": ["VASP then ran HSE06 on three of the defect's structures and on the perfect cell, with the atoms held. Those are the states that were stable in r²SCAN or might become so, and the hybrid hasn't tested any other charge. The valence-band top is the perfect cell's highest level, moved by r²SCAN's step from its k-point to the true top, and the gap of 0.5 eV is HSE06's by our DFT code. Spin–orbit coupling is left out, and may narrow that gap by up to about 1 eV.", "As the Fermi level rises through the gap, the defect's charge goes from +1 to −1. (+1/−1) lies 0.32 eV above the valence-band top and 0.22 eV below the conduction-band bottom. It takes more than one electron at once (negative U), and there the charge 0 lies 0.22 eV higher by a hydrogen-like estimate.", "Counting from the valence-band top, the study from r²SCAN+rVV10's energies, in the same gap, has (+1/−1) at 0.30 eV.", "At a charge of −1, it has 5 Te at 2.93 to 3.28 Å, where Bi had 5 Te at 2.95 to 3.26 Å. At a charge of +1, it has 5 Te at 2.96 to 3.25 Å, where Bi had 5 Te at 2.95 to 3.26 Å.", "The remaining notes are on the crystal's structure and ground state.", "The crystal lies 66 meV per atom above another structure of this formula, a measured one (COD 9012064) in space group R-3m."]}, "run_times": {"this_property": ["Our DFT code, r²SCAN single point, 2 runs (10 atoms): 9 s (36 k-points) and 16 s (120 k-points) on 4 vCPUs (AMD EPYC).", "Our DFT code, r²SCAN single point with band energies, 3 runs (10 atoms, 81 k-points): from 9 s (bands at 47 k-points) to 14 s (bands at 132 k-points) on 16 vCPUs, summing to 35 s.", "Our DFT code, r²SCAN single point with band energies, 2 runs (10 atoms): 14 s (60 k-points, bands at 4 k-points) and 16 s (81 k-points, bands at 20 k-points) on 4 vCPUs (AMD EPYC).", "Our DFT code, HSE06 single point with band energies (10 atoms, 60 k-points, bands at 8 k-points): 5.0 min on 16 vCPUs (Intel Xeon).", "Our DFT code, r²SCAN DFPT permittivity and Born charges with their ground state (10 atoms, 30 k-points): 2.4 min on 16 vCPUs (AMD EPYC).", "Our DFT code, r²SCAN DFPT Γ-point phonons with their ground state (10 atoms, 30 k-points): 7.5 min on 16 vCPUs (AMD EPYC).", "pydefect, finite-size charge corrections, 9 runs: 2 to 4 s each on 4 vCPUs, summing to 27 s.", "Its runs, timed or not, include those on the perfect crystal, and the semilocal search for the defect's structures."]}}